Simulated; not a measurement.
{"material": "amorphous Zr₀.₇Ta₀.₃O₂.₁₅ on SiGe₃", "family": "amorphous insulators on silicon, germanium and other cubic channels", "design": {"channel": "SiGe3", "host": "Zr", "guest": "Ta", "share": 0.3, "nitrogen": 0}, "what": "one periodic stack of amorphous Zr₀.₇Ta₀.₃O₂.₁₅ and SiGe₃(001), with two interfaces", "formula": "Ta12Zr28Ge64O102Si24", "method": "A stack is periodic, with two abrupt interfaces on SiGe₃(001), and has no native oxide, interlayer, hydrogen or fixed charge. The insulator has just enough extra anions to take the electrons of the faces' cut bonds. The channel is an unstrained, ordered cell of eight atoms, and not a random alloy. The insulator was melted and quenched between the faces by the learned potential PET-MAD, with every mass set to 25 u, under restraints that keep the channel whole, its back bonds free of anions, the anions apart and the film unpolarised. Then r²SCAN relaxed it for up to about eight steps at one k-point, with the channel's inner planes held, and lined up the two sides by the potentials at their atoms. The insulator's edges are medians over 6 cells of the glass alone, which PET-MAD quenched and r²SCAN relaxed. They are from PBE0 with 1/ε∞ of exact exchange, in one snapshot of PET-MAD's zero-point and 300 K vibrations. The channel's edges are HSE06's at r²SCAN's lattice, with the valence edge raised as spin–orbit coupling raises r²SCAN's. The code is our DFT code, but for the channel's lattice and spin–orbit shift and the glass's ε∞, which are VASP's.", "check_against_measurements": {"summary": "This method failed its check, against internal photoemission from one group on 12 channels and photoemission from seven groups on silicon. Between channels, a change in the insulator's conduction edge over the channel's valence edge was 0.68 eV off (root mean square), where 0.5 was allowed and predicting no change gives 0.70. A change of insulator was 0.69 eV off for electrons, against 0.64, and 0.87 for holes, against 0.92. Without silica, both were about twice as far off as predicting no change. Against internal photoemission, the conduction edges of insulators other than silica lay 0.5 eV too low on silicon, on average, and 0.5 eV too high on germanium. Barriers for holes were 0.7 eV too high on average, and Al₂O₃'s and HfO₂'s on silicon 0.9 to 2.3 eV too high. Nine of the alloy channels weren't compared, SiGe among them. The channel's gap, which the barrier for electrons subtracts, is unchecked, as are the density, the permittivity and the bonds.", "properties": {}}, "caveats": ["The potential feels no long-range field, and it sets where the ions near the interface end up, and so the interface's dipole. Melting eight pairs again in r²SCAN moved their mean barriers by up to 0.7 eV, and the standard errors leave that out.", "A stack has a gap if r²SCAN gives it over 0.3 eV at its one k-point. The others are averaged in, and the mean is unsound if they are the majority.", "By our own rule, a cell is partly crystallised if its cations' strongest Bragg peak is over half a perfect crystal's. Glassy ones have 0.15 to 0.4 of it, and some lie between.", "The hybrid's gaps of these glasses can miss those of real films by about 2 eV either way. Silica's is 9.9 eV against a measured 8.9 (Afanas'ev and Stesmans, 2000)."], "this_stack": {"electron_barrier_ev": 1.773, "hole_barrier_ev": 3.026, "r2scan_gap_at_one_k_point_ev": 1.14}, "mean_of_all_stacks": {"electron_barrier_ev": 1.738, "hole_barrier_ev": 3.062, "percent_with_a_gap": 90.0}, "partly_crystallised": false, "strongest_bragg_peak_of_the_cations": 0.458, "mean_atom_of_the_channel_faces": {"bonds_to_insulator_anions": 2.0, "bonds_to_insulator_cations": 0.0, "bonds_along_the_face": 0.0, "share_with_under_four_bonds": 0.0}, "largest_force_left_ev_angstrom": 0.098, "quench_ps": 14.1, "structure_from_learned_potential": {"lattice_angstrom": [[11.229, 0.0, 0.0], [0.0, 11.229, 0.0], [0.0, 0.0, 31.35]], "sites_fractional": [["Ge", 0.981, 0.986, 0.4457], ["Ge", 0.2537, 0.2789, 0.441], ["Ge", 0.9614, 0.4654, 0.4513], ["Ge", 0.2476, 0.7738, 0.4499], ["Ge", 0.5485, 0.0525, 0.4537], ["Ge", 0.7544, 0.2609, 0.4365], ["Ge", 0.4784, 0.4693, 0.4553], ["Ge", 0.7591, 0.7753, 0.4463], ["Ge", 0.3776, 0.1245, 0.4067], ["Ge", 0.3675, 0.6224, 0.4103], ["Ge", 0.8777, 0.1243, 0.3985], ["Ge", 0.8657, 0.6205, 0.4057], ["Si", 0.1173, 0.3919, 0.4], ["Si", 0.1238, 0.8814, 0.4008], ["Si", 0.6179, 0.3859, 0.4009], ["Si", 0.6228, 0.8921, 0.4045], ["Si", 0.2521, 0.0021, 0.3596], ["Si", 0.2505, 0.5067, 0.3591], ["Si", 0.7487, 0.9992, 0.3576], ["Si", 0.7463, 0.5026, 0.3585], ["Ge", 0.0052, 0.2537, 0.3575], ["Ge", 0.9989, 0.747, 0.3602], ["Ge", 0.498, 0.2513, 0.359], ["Ge", 0.4977, 0.7521, 0.3633], ["Ge", 0.1264, 0.1236, 0.3134], ["Ge", 0.3736, 0.3764, 0.3134], ["Ge", 0.1264, 0.6236, 0.3134], ["Ge", 0.3736, 0.8764, 0.3134], ["Ge", 0.6264, 0.1236, 0.3134], ["Ge", 0.8736, 0.3764, 0.3134], ["Ge", 0.6264, 0.6236, 0.3134], ["Ge", 0.8736, 0.8764, 0.3134], ["Ge", 0.0014, 0.9986, 0.2676], ["Ge", 0.2486, 0.2514, 0.2676], ["Ge", 0.0014, 0.4986, 0.2676], ["Ge", 0.2486, 0.7514, 0.2676], ["Ge", 0.5014, 0.9986, 0.2676], ["Ge", 0.7486, 0.2514, 0.2676], ["Ge", 0.5014, 0.4986, 0.2676], ["Ge", 0.7486, 0.7514, 0.2676], ["Ge", 0.3736, 0.1236, 0.2229], ["Ge", 0.3736, 0.6236, 0.2229], ["Ge", 0.8736, 0.1236, 0.2229], ["Ge", 0.8736, 0.6236, 0.2229], ["Si", 0.1264, 0.3764, 0.2229], ["Si", 0.1264, 0.8764, 0.2229], ["Si", 0.6264, 0.3764, 0.2229], ["Si", 0.6264, 0.8764, 0.2229], ["Si", 0.2486, 0.9986, 0.1791], ["Si", 0.2486, 0.4986, 0.1791], ["Si", 0.7486, 0.9986, 0.1791], ["Si", 0.7486, 0.4986, 0.1791], ["Ge", 0.0014, 0.2514, 0.1791], ["Ge", 0.0014, 0.7514, 0.1791], ["Ge", 0.5014, 0.2514, 0.1791], ["Ge", 0.5014, 0.7514, 0.1791], ["Ge", 0.1264, 0.1236, 0.1343], ["Ge", 0.3736, 0.3764, 0.1343], ["Ge", 0.1264, 0.6236, 0.1343], ["Ge", 0.3736, 0.8764, 0.1343], ["Ge", 0.6264, 0.1236, 0.1343], ["Ge", 0.8736, 0.3764, 0.1343], ["Ge", 0.6264, 0.6236, 0.1343], ["Ge", 0.8736, 0.8764, 0.1343], ["Ge", 0.0003, 0.9984, 0.0879], ["Ge", 0.2561, 0.2496, 0.0877], ["Ge", 0.0043, 0.4954, 0.0878], ["Ge", 0.2545, 0.7511, 0.0882], ["Ge", 0.5002, 0.9987, 0.0879], ["Ge", 0.7555, 0.2496, 0.0876], ["Ge", 0.5036, 0.4963, 0.0881], ["Ge", 0.7548, 0.7519, 0.0878], ["Ge", 0.3794, 0.1244, 0.0409], ["Ge", 0.3849, 0.6279, 0.0433], ["Ge", 0.8782, 0.1225, 0.041], ["Ge", 0.882, 0.6235, 0.043], ["Si", 0.1401, 0.3799, 0.0439], ["Si", 0.1366, 0.8837, 0.0456], ["Si", 0.633, 0.376, 0.0443], ["Si", 0.6362, 0.8857, 0.0453], ["Si", 0.2398, 0.0144, 0.9984], ["Si", 0.2456, 0.5222, 0.0012], ["Si", 0.7303, 0.0224, 0.9979], ["Si", 0.7336, 0.5189, 0.0028], ["Ge", 0.0379, 0.2303, 0.0015], ["Ge", 0.0367, 0.7375, 0.0024], ["Ge", 0.5284, 0.236, 0.9979], ["Ge", 0.5345, 0.7422, 0.0013], ["O", 0.7277, 0.8841, 0.8759], ["O", 0.0697, 0.6182, 0.5986], ["O", 0.2354, 0.0261, 0.5233], ["O", 0.998, 0.2631, 0.6597], ["O", 0.8123, 0.1498, 0.6315], ["O", 0.7136, 0.7375, 0.498], ["Zr", 0.9811, 0.5788, 0.735], ["Ta", 0.7356, 0.6498, 0.6495], ["Zr", 0.4541, 0.4114, 0.9016], ["O", 0.141, 0.6547, 0.8593], ["O", 0.0349, 0.544, 0.9223], ["O", 0.0745, 0.9045, 0.6205], ["O", 0.5061, 0.3081, 0.5977], ["Zr", 0.7802, 0.789, 0.5544], ["O", 0.7967, 0.6847, 0.9178], ["O", 0.2915, 0.4933, 0.8756], ["O", 0.8528, 0.7264, 0.6126], ["Zr", 0.2177, 0.5266, 0.8145], ["O", 0.6378, 0.1256, 0.9831], ["Ta", 0.016, 0.279, 0.7219], ["O", 0.8807, 0.6324, 0.6822], ["O", 0.8549, 0.1841, 0.718], ["Ta", 0.203, 0.6047, 0.9128], ["O", 0.2548, 0.5051, 0.5394], ["O", 0.0047, 0.7892, 0.9515], ["Zr", 0.4571, 0.5747, 0.755], ["O", 0.8711, 0.6244, 0.7812], ["O", 0.6912, 0.6786, 0.8397], ["O", 0.5914, 0.8694, 0.7972], ["O", 0.3847, 0.1662, 0.6962], ["O", 0.2974, 0.2517, 0.5664], ["O", 0.9849, 0.8876, 0.7789], ["O", 0.1818, 0.2475, 0.8602], ["O", 0.4929, 0.0038, 0.9056], ["O", 0.3613, 0.654, 0.8053], ["O", 0.3157, 0.4338, 0.7734], ["Ta", 0.3079, 0.152, 0.8391], ["O", 0.236, 0.8393, 0.5703], ["Ta", 0.4908, 0.6917, 0.6013], ["O", 0.6093, 0.3839, 0.8725], ["O", 0.4237, 0.0192, 0.8269], ["O", 0.7847, 0.8327, 0.7453], ["Zr", 0.3873, 0.9194, 0.5304], ["O", 0.3784, 0.0127, 0.5933], ["Zr", 0.0827, 0.1634, 0.9059], ["O", 0.4305, 0.7603, 0.7377], ["O", 0.6777, 0.8068, 0.6681], ["O", 0.1474, 0.2532, 0.4815], ["O", 0.067, 0.7275, 0.7064], ["O", 0.1453, 0.1138, 0.9783], ["Zr", 0.8737, 0.0016, 0.7402], ["O", 0.5499, 0.0818, 0.6493], ["O", 0.4232, 0.8148, 0.6325], ["O", 0.2964, 0.593, 0.7114], ["O", 0.8721, 0.8789, 0.46], ["O", 0.4675, 0.4414, 0.7101], ["Zr", 0.0799, 0.9199, 0.5477], ["O", 0.4722, 0.9864, 0.7387], ["O", 0.6848, 0.0176, 0.7123], ["Ta", 0.929, 0.3355, 0.8238], ["Zr", 0.1184, 0.6113, 0.5375], ["O", 0.7936, 0.9499, 0.9607], ["Ta", 0.355, 0.9087, 0.9026], ["O", 0.9458, 0.2441, 0.8706], ["O", 0.6555, 0.1671, 0.4662], ["O", 0.2153, 0.7462, 0.6514], ["Ta", 0.8734, 0.5396, 0.9138], ["O", 0.1874, 0.2483, 0.72], ["O", 0.2589, 0.0583, 0.8902], ["Zr", 0.893, 0.8764, 0.9127], ["Zr", 0.3967, 0.8404, 0.8012], ["O", 0.6595, 0.6766, 0.5895], ["Zr", 0.7958, 0.3011, 0.6705], ["Ta", 0.5435, 0.1246, 0.7158], ["Zr", 0.0006, 0.0814, 0.644], ["O", 0.3426, 0.3513, 0.6503], ["O", 0.5552, 0.461, 0.7954], ["O", 0.4258, 0.2748, 0.8461], ["Ta", 0.2392, 0.7508, 0.7142], ["O", 0.1016, 0.4451, 0.7194], ["O", 0.2904, 0.7403, 0.9195], ["Zr", 0.2827, 0.3999, 0.7086], ["O", 0.4636, 0.7618, 0.5487], ["Zr", 0.8102, 0.8302, 0.8111], ["Zr", 0.1056, 0.8018, 0.8157], ["Zr", 0.5968, 0.9924, 0.8516], ["Zr", 0.1601, 0.1757, 0.5368], ["Zr", 0.2383, 0.0689, 0.7233], ["O", 0.009, 0.5187, 0.5012], ["O", 0.6402, 0.6227, 0.9898], ["O", 0.7952, 0.46, 0.9599], ["O", 0.2319, 0.8646, 0.7652], ["O", 0.9899, 0.2337, 0.7812], ["O", 0.7938, 0.0044, 0.7994], ["O", 0.0512, 0.4456, 0.8134], ["O", 0.857, 0.3519, 0.4667], ["O", 0.4754, 0.8118, 0.8655], ["O", 0.7265, 0.4667, 0.6453], ["O", 0.0214, 0.0274, 0.4975], ["O", 0.1589, 0.7487, 0.4966], ["O", 0.8485, 0.4811, 0.8598], ["O", 0.5223, 0.7994, 0.9495], ["Ta", 0.5993, 0.2971, 0.8204], ["O", 0.5185, 0.4799, 0.5094], ["O", 0.2478, 0.1185, 0.7855], ["O", 0.9496, 0.8027, 0.8542], ["O", 0.5532, 0.2145, 0.7668], ["O", 0.4775, 0.3041, 0.9511], ["O", 0.8843, 0.9588, 0.6696], ["O", 0.3032, 0.9398, 0.9614], ["O", 0.1297, 0.6536, 0.7755], ["O", 0.216, 0.0798, 0.6446], ["O", 0.521, 0.5714, 0.9091], ["O", 0.154, 0.6309, 0.9852], ["O", 0.2906, 0.484, 0.9537], ["Zr", 0.0222, 0.7341, 0.6413], ["O", 0.6517, 0.1578, 0.8471], ["O", 0.9581, 0.7954, 0.544], ["Zr", 0.3928, 0.1793, 0.6252], ["O", 0.054, 0.0717, 0.7125], ["O", 0.6235, 0.2784, 0.6833], ["Zr", 0.6054, 0.7186, 0.8984], ["O", 0.7231, 0.933, 0.5821], ["O", 0.5608, 0.6132, 0.6579], ["O", 0.2562, 0.8646, 0.8477], ["O", 0.996, 0.0146, 0.9019], ["O", 0.7635, 0.3534, 0.8022], ["O", 0.8889, 0.4077, 0.7191], ["Zr", 0.6081, 0.8399, 0.7314], ["Ta", 0.2689, 0.9108, 0.6274], ["O", 0.4326, 0.5329, 0.5981], ["O", 0.0428, 0.0923, 0.5772], ["O", 0.0138, 0.2786, 0.9495], ["Zr", 0.531, 0.4267, 0.6506], ["O", 0.3615, 0.8655, 0.4694], ["O", 0.2829, 0.9128, 0.6911], ["Zr", 0.7141, 0.9971, 0.6414], ["Zr", 0.3999, 0.4073, 0.5509], ["Zr", 0.7165, 0.5495, 0.8002], ["O", 0.3668, 0.3577, 0.4714], ["O", 0.5151, 0.0204, 0.5069], ["O", 0.6294, 0.6446, 0.7516]]}, "structure_after_r2scan": {"lattice_angstrom": [[11.229, 0.0, 0.0], [0.0, 11.229, 0.0], [0.0, 0.0, 31.35]], "sites_fractional": [["Ge", 0.9762, 0.9794, 0.4453], ["Ge", 0.2496, 0.2697, 0.4394], ["Ge", 0.9572, 0.4572, 0.4494], ["Ge", 0.2407, 0.7633, 0.4479], ["Ge", 0.5439, 0.0457, 0.4531], ["Ge", 0.7477, 0.2543, 0.4364], ["Ge", 0.4733, 0.4597, 0.4544], ["Ge", 0.7577, 0.7683, 0.4444], ["Ge", 0.3748, 0.1182, 0.4066], ["Ge", 0.364, 0.6147, 0.4099], ["Ge", 0.8743, 0.1204, 0.3991], ["Ge", 0.8641, 0.6152, 0.4049], ["Si", 0.1156, 0.3859, 0.3997], ["Si", 0.121, 0.8777, 0.4008], ["Si", 0.6147, 0.3807, 0.4006], ["Si", 0.6221, 0.8876, 0.4046], ["Si", 0.2496, 0.9985, 0.359], ["Si", 0.2471, 0.5025, 0.3583], ["Si", 0.747, 0.9963, 0.3572], ["Si", 0.7432, 0.4993, 0.3578], ["Ge", 0.002, 0.2498, 0.3571], ["Ge", 0.9968, 0.7447, 0.3595], ["Ge", 0.4947, 0.2474, 0.3586], ["Ge", 0.4959, 0.7496, 0.3629], ["Ge", 0.1264, 0.1236, 0.3134], ["Ge", 0.3736, 0.3764, 0.3134], ["Ge", 0.1264, 0.6236, 0.3134], ["Ge", 0.3736, 0.8764, 0.3134], ["Ge", 0.6264, 0.1236, 0.3134], ["Ge", 0.8736, 0.3764, 0.3134], ["Ge", 0.6264, 0.6236, 0.3134], ["Ge", 0.8736, 0.8764, 0.3134], ["Ge", 0.0014, 0.9986, 0.2676], ["Ge", 0.2486, 0.2514, 0.2676], ["Ge", 0.0014, 0.4986, 0.2676], ["Ge", 0.2486, 0.7514, 0.2676], ["Ge", 0.5014, 0.9986, 0.2676], ["Ge", 0.7486, 0.2514, 0.2676], ["Ge", 0.5014, 0.4986, 0.2676], ["Ge", 0.7486, 0.7514, 0.2676], ["Ge", 0.3736, 0.1236, 0.2229], ["Ge", 0.3736, 0.6236, 0.2229], ["Ge", 0.8736, 0.1236, 0.2229], ["Ge", 0.8736, 0.6236, 0.2229], ["Si", 0.1264, 0.3764, 0.2229], ["Si", 0.1264, 0.8764, 0.2229], ["Si", 0.6264, 0.3764, 0.2229], ["Si", 0.6264, 0.8764, 0.2229], ["Si", 0.2486, 0.9986, 0.1791], ["Si", 0.2486, 0.4986, 0.1791], ["Si", 0.7486, 0.9986, 0.1791], ["Si", 0.7486, 0.4986, 0.1791], ["Ge", 0.0014, 0.2514, 0.1791], ["Ge", 0.0014, 0.7514, 0.1791], ["Ge", 0.5014, 0.2514, 0.1791], ["Ge", 0.5014, 0.7514, 0.1791], ["Ge", 0.1264, 0.1236, 0.1343], ["Ge", 0.3736, 0.3764, 0.1343], ["Ge", 0.1264, 0.6236, 0.1343], ["Ge", 0.3736, 0.8764, 0.1343], ["Ge", 0.6264, 0.1236, 0.1343], ["Ge", 0.8736, 0.3764, 0.1343], ["Ge", 0.6264, 0.6236, 0.1343], ["Ge", 0.8736, 0.8764, 0.1343], ["Ge", 0.0003, 0.9976, 0.0878], ["Ge", 0.2564, 0.2478, 0.0876], ["Ge", 0.0044, 0.4948, 0.088], ["Ge", 0.2541, 0.75, 0.0883], ["Ge", 0.5002, 0.9976, 0.0881], ["Ge", 0.7562, 0.2472, 0.0877], ["Ge", 0.5024, 0.4962, 0.0883], ["Ge", 0.7549, 0.7505, 0.088], ["Ge", 0.3769, 0.1199, 0.0399], ["Ge", 0.3815, 0.6253, 0.0423], ["Ge", 0.8765, 0.1192, 0.0396], ["Ge", 0.8801, 0.6201, 0.0424], ["Si", 0.1375, 0.3765, 0.0434], ["Si", 0.1341, 0.8799, 0.0447], ["Si", 0.6304, 0.3721, 0.045], ["Si", 0.6342, 0.8823, 0.045], ["Si", 0.236, 0.0098, 0.9972], ["Si", 0.2394, 0.5205, 0.001], ["Si", 0.726, 0.0188, 0.9971], ["Si", 0.73, 0.5143, 0.0037], ["Ge", 0.0357, 0.2288, 0.0003], ["Ge", 0.0314, 0.7355, 0.0019], ["Ge", 0.5263, 0.234, 0.9984], ["Ge", 0.5333, 0.7379, 0.0015], ["O", 0.7168, 0.8714, 0.874], ["O", 0.063, 0.5948, 0.5974], ["O", 0.2259, 0.0062, 0.5222], ["O", 0.9851, 0.2424, 0.6586], ["O", 0.8011, 0.1304, 0.6297], ["O", 0.7099, 0.7229, 0.4953], ["Zr", 0.9691, 0.5594, 0.7337], ["Ta", 0.7236, 0.6286, 0.648], ["Zr", 0.4468, 0.4034, 0.901], ["O", 0.1339, 0.6432, 0.8574], ["O", 0.0266, 0.5407, 0.9215], ["O", 0.0628, 0.8827, 0.6186], ["O", 0.4942, 0.2885, 0.5952], ["Zr", 0.7727, 0.7643, 0.5528], ["O", 0.788, 0.6742, 0.9164], ["O", 0.2835, 0.4832, 0.875], ["O", 0.8439, 0.6941, 0.6099], ["Zr", 0.2087, 0.5118, 0.8137], ["O", 0.6349, 0.1237, 0.9828], ["Ta", 0.0046, 0.2613, 0.7203], ["O", 0.8661, 0.6132, 0.6818], ["O", 0.8411, 0.1663, 0.717], ["Ta", 0.1956, 0.5975, 0.9119], ["O", 0.2462, 0.4906, 0.5364], ["O", 0.995, 0.784, 0.9507], ["Zr", 0.4449, 0.5578, 0.7523], ["O", 0.8601, 0.608, 0.7801], ["O", 0.6809, 0.6658, 0.8376], ["O", 0.5779, 0.8531, 0.795], ["O", 0.3741, 0.1457, 0.6929], ["O", 0.2857, 0.2317, 0.5637], ["O", 0.9712, 0.8717, 0.7771], ["O", 0.1728, 0.2375, 0.8568], ["O", 0.4858, 0.9925, 0.9028], ["O", 0.3516, 0.638, 0.8035], ["O", 0.3026, 0.4185, 0.7716], ["Ta", 0.2973, 0.1407, 0.8356], ["O", 0.2244, 0.8173, 0.5691], ["Ta", 0.4778, 0.6719, 0.5993], ["O", 0.5967, 0.3726, 0.8695], ["O", 0.4122, 0.0044, 0.8258], ["O", 0.7725, 0.8167, 0.7439], ["Zr", 0.3808, 0.904, 0.5285], ["O", 0.364, 0.9932, 0.5922], ["Zr", 0.0756, 0.1549, 0.9045], ["O", 0.418, 0.7434, 0.736], ["O", 0.667, 0.7865, 0.6661], ["O", 0.1419, 0.2351, 0.4786], ["O", 0.0535, 0.7063, 0.7044], ["O", 0.1409, 0.1096, 0.9779], ["Zr", 0.8614, 0.9843, 0.7384], ["O", 0.5403, 0.0631, 0.6462], ["O", 0.4101, 0.7949, 0.6309], ["O", 0.2862, 0.5749, 0.7092], ["O", 0.87, 0.8705, 0.46], ["O", 0.4554, 0.4225, 0.7081], ["Zr", 0.0704, 0.9007, 0.5458], ["O", 0.46, 0.9685, 0.7361], ["O", 0.6728, 0.9983, 0.7094], ["Ta", 0.918, 0.3258, 0.823], ["Zr", 0.1112, 0.5997, 0.536], ["O", 0.784, 0.9455, 0.9587], ["Ta", 0.3454, 0.9027, 0.8999], ["O", 0.9376, 0.2328, 0.8693], ["O", 0.6484, 0.1615, 0.4666], ["O", 0.2031, 0.725, 0.6503], ["Ta", 0.865, 0.5295, 0.9137], ["O", 0.1763, 0.2299, 0.7168], ["O", 0.2493, 0.0506, 0.8876], ["Zr", 0.8834, 0.8688, 0.9115], ["Zr", 0.3859, 0.8253, 0.7994], ["O", 0.6467, 0.6586, 0.5881], ["Zr", 0.7847, 0.2815, 0.6687], ["Ta", 0.5326, 0.1066, 0.7129], ["Zr", 0.9921, 0.0614, 0.6421], ["O", 0.3321, 0.332, 0.6485], ["O", 0.5442, 0.4451, 0.792], ["O", 0.4157, 0.2617, 0.8425], ["Ta", 0.2252, 0.7308, 0.7134], ["O", 0.0899, 0.4259, 0.7176], ["O", 0.282, 0.734, 0.9176], ["Zr", 0.271, 0.3823, 0.7066], ["O", 0.4544, 0.745, 0.5471], ["Zr", 0.8, 0.8139, 0.8097], ["Zr", 0.0951, 0.7879, 0.8141], ["Zr", 0.5895, 0.9801, 0.8474], ["Zr", 0.1469, 0.1557, 0.5336], ["Zr", 0.2271, 0.0505, 0.7204], ["O", 0.0035, 0.5082, 0.4997], ["O", 0.6355, 0.6159, 0.9902], ["O", 0.7893, 0.4522, 0.9608], ["O", 0.2205, 0.848, 0.7637], ["O", 0.9766, 0.2228, 0.7799], ["O", 0.7777, 0.9877, 0.7983], ["O", 0.0393, 0.4359, 0.8108], ["O", 0.8519, 0.3456, 0.4657], ["O", 0.4643, 0.7996, 0.8636], ["O", 0.7143, 0.4468, 0.6435], ["O", 0.0137, 0.0186, 0.4981], ["O", 0.1502, 0.7379, 0.4945], ["O", 0.8391, 0.4672, 0.8602], ["O", 0.5207, 0.7895, 0.9489], ["Ta", 0.5875, 0.2827, 0.8179], ["O", 0.5111, 0.4682, 0.5088], ["O", 0.2378, 0.1027, 0.7824], ["O", 0.9402, 0.7933, 0.853], ["O", 0.545, 0.196, 0.7644], ["O", 0.4737, 0.2998, 0.9509], ["O", 0.8743, 0.9404, 0.6681], ["O", 0.2964, 0.9366, 0.9589], ["O", 0.1219, 0.6389, 0.7732], ["O", 0.2002, 0.0576, 0.644], ["O", 0.5162, 0.561, 0.9084], ["O", 0.1483, 0.6283, 0.9843], ["O", 0.2827, 0.4796, 0.9535], ["Zr", 0.0113, 0.7104, 0.6391], ["O", 0.6434, 0.1463, 0.8451], ["O", 0.9525, 0.7719, 0.5432], ["Zr", 0.3831, 0.1609, 0.622], ["O", 0.041, 0.0546, 0.7117], ["O", 0.6111, 0.259, 0.6809], ["Zr", 0.5964, 0.7108, 0.897], ["O", 0.7226, 0.9103, 0.5806], ["O", 0.5479, 0.593, 0.6558], ["O", 0.2446, 0.8541, 0.8457], ["O", 0.9878, 0.0066, 0.9013], ["O", 0.7527, 0.3419, 0.8009], ["O", 0.8773, 0.3896, 0.7167], ["Zr", 0.5958, 0.8218, 0.7292], ["Ta", 0.2558, 0.8896, 0.6261], ["O", 0.421, 0.5128, 0.5956], ["O", 0.0335, 0.073, 0.5764], ["O", 0.0123, 0.2739, 0.9476], ["Zr", 0.5179, 0.4075, 0.6483], ["O", 0.3564, 0.8521, 0.4681], ["O", 0.2678, 0.8919, 0.6897], ["Zr", 0.7047, 0.9783, 0.6391], ["Zr", 0.3875, 0.3891, 0.5473], ["Zr", 0.7037, 0.536, 0.7982], ["O", 0.3628, 0.3454, 0.4707], ["O", 0.5067, 0.0083, 0.506], ["O", 0.6177, 0.6286, 0.749]]}, "definitions": "The barrier for holes is the channel's valence edge less the insulator's, and that for electrons is the insulator's conduction edge less the channel's. By our own rule, the glass's valence edge passes over one filled level for every 20 anions, which in oxides usually puts it 0.2 to 0.7 eV under the highest, and with nitrogen can put it further. Its conduction edge passes over up to as many empty levels that are spread over fewer than ten atoms.", "run_times": ["r²SCAN and HSE06 on the channel's crystal in our DFT code (8 atoms): 227 s on 16 vCPUs (AMD EPYC).", "melt, quench and vibrations of the glass with PET-MAD, 6 runs (104 atoms): 2,234 to 3,612 s each on 4 vCPUs (AMD EPYC).", "r²SCAN relaxation of the glass in our DFT code, 6 runs (104 atoms): 154 to 640 s each on 16 vCPUs (AMD EPYC, Intel Xeon).", "levels of the glass in our DFT code, once with HSE06 and twice with dielectric-dependent PBE0, 6 runs (104 atoms): 223 to 588 s each on 16 vCPUs (AMD EPYC, Intel Xeon).", "melt and quench of the insulator on the channel with PET-MAD, 10 runs (230 atoms): 1,165 to 2,558 s each on 16 vCPUs (AMD EPYC).", "r²SCAN relaxation of the stack in our DFT code, 10 runs (230 atoms): 184 to 433 s each on 16 vCPUs (AMD EPYC)."]}